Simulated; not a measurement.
{"material": "amorphous Ge₃₀Sb₁₀Se₆₀", "nominal_atomic_percent": {"Ge": 30.0, "Sb": 10.0, "Se": 60.0}, "how_its_cells_were_made": "A learned potential (a NEP) cooled 6 melts of about 100 atoms (starting temperature 1200 K) at 0.7 K/ps, under 0.3 GPa, and another, PET-MAD, annealed them. VASP, in r²SCAN+rVV10 without spin, then relaxed each glass's atoms and volume at 0 K. The melts were cooled under a load, which was chosen to bring six trial glasses near their measured densities. So fast a quench leaves more disorder than a real glass has, and the composition may really crystallise or unmix.", "cell": "Number 1 of 6. One cell's values scatter about the glass's.", "atoms_in_the_cell": {"Ge": 30, "Sb": 10, "Se": 60}, "structure": {"method": "A learned potential's quench, last relaxed in r²SCAN+rVV10 by our DFT code.", "cubic_cell_side_angstrom": 14.139, "positions_angstrom": {"Ge": [[6.04, 13.75, 14.06], [9.09, 3.71, 9.88], [13.99, 12.5, 1.58], [5.57, 4.87, 10.67], [9.08, 14.1, 8.92], [12.27, 5.6, 10.69], [9.69, 0.96, 5.79], [5.1, 3.23, 3.55], [4.6, 10.37, 11.28], [4.48, 7.83, 5.35], [11.42, 9.89, 9.63], [0.92, 7.27, 4.05], [8.32, 11.72, 5.17], [3.04, 1.79, 1.02], [3.38, 7.11, 8.87], [0.67, 3.83, 2.66], [14.11, 11.1, 11.7], [1.62, 13.53, 9.36], [6.03, 10.75, 5.44], [7.59, 4.49, 0.77], [10.65, 2.91, 12.84], [10.97, 6.4, 8.7], [2.63, 0.81, 3.28], [0.15, 2.54, 10.36], [8.29, 13.74, 12.73], [2.56, 2.81, 9.83], [13.81, 1.62, 13.89], [0.3, 8.73, 0.76], [6.82, 11.64, 8.79], [7.38, 5.13, 4.0]], "Sb": [[3.97, 11.15, 0.99], [0.26, 4.86, 6.94], [4.17, 0.83, 7.24], [4.18, 7.2, 13.17], [14.11, 8.79, 7.51], [11.12, 10.73, 13.25], [10.99, 7.37, 1.22], [10.46, 0.28, 1.45], [8.06, 8.46, 3.84], [12.86, 0.7, 4.81]], "Se": [[0.05, 9.28, 4.93], [6.87, 2.95, 10.37], [10.14, 4.94, 1.01], [5.26, 1.93, 0.26], [13.41, 5.6, 3.44], [1.73, 11.25, 9.88], [7.66, 3.01, 2.95], [8.02, 1.56, 7.29], [1.64, 2.66, 4.48], [2.34, 4.11, 1.0], [8.86, 11.55, 7.5], [13.12, 8.89, 10.92], [2.3, 5.99, 5.42], [10.29, 11.59, 10.86], [1.84, 13.77, 7.0], [3.11, 3.29, 7.59], [1.58, 9.96, 13.33], [9.62, 8.63, 13.48], [1.67, 0.4, 13.75], [6.47, 6.36, 12.3], [11.48, 13.97, 6.86], [9.86, 5.13, 11.62], [13.92, 3.55, 12.48], [5.45, 6.03, 8.62], [8.6, 1.81, 13.87], [12.05, 0.1, 13.41], [13.03, 2.47, 1.82], [13.0, 10.12, 1.95], [5.02, 11.92, 7.25], [6.32, 6.27, 2.21], [12.43, 6.77, 6.72], [4.71, 0.75, 4.52], [10.95, 2.48, 4.47], [9.37, 4.82, 7.81], [4.32, 10.07, 4.02], [10.27, 1.75, 10.48], [13.21, 6.91, 14.02], [2.99, 8.17, 10.99], [3.5, 0.62, 10.24], [6.91, 8.63, 6.25], [8.49, 13.83, 4.11], [6.83, 13.65, 10.03], [9.95, 10.21, 4.34], [4.12, 12.72, 13.04], [9.36, 12.17, 0.61], [3.4, 8.9, 7.39], [2.13, 7.89, 2.09], [3.52, 4.14, 11.59], [1.72, 12.79, 3.38], [5.83, 4.48, 5.62], [1.29, 5.87, 9.13], [9.71, 8.36, 8.99], [5.51, 9.42, 13.63], [12.03, 12.92, 3.19], [13.72, 0.24, 10.25], [12.69, 3.66, 9.02], [5.95, 12.52, 1.99], [12.4, 10.73, 7.62], [9.32, 6.34, 4.63], [6.67, 9.68, 10.06]]}}, "density": {"method": "The volume that VASP's r²SCAN+rVV10 gave after the learned potential's quench.", "known_error": "It was about 4% under the measured density in 32 chalcogenide glasses and films.", "g_per_cm3": 4.78}, "thermal_conductivity": {"method": "Calculated by the harmonic theory of Allen and Feldman, in r²SCAN+rVV10 without spin, by our plane-wave PAW DFT code. That relaxed the cell's atoms again at its volume, to 0.003 eV/Å, and found its force constants by perturbation theory, at 300 eV and Γ. They were interpolated to 4×4×4 wavevectors, with the long-ranged forces of the Born charges. A mode's diffusivity sums its couplings to the others by the heat flux, and we gave that sum's delta function a Gaussian's standard deviation of 0.39 meV, which is four spacings of the lower half of the modes. The modes have Bose–Einstein statistics, and the structure is frozen at every temperature. Anharmonicity, the long free paths of sound waves, any electrons' heat and a film's interfaces are left out.", "known_error": "It usually reads low, and it failed its check on changes. For about 35 chalcogenide glasses and films at room temperature, it gave a median of about 0.75 of the measured value, and 0.6 to 1.15 for eight in ten. Most bulk selenides read about 0.7, as did Ge₂Sb₂Te₅, the best-measured film, while one laboratory's films and two Te-rich glasses mostly read high. It followed the changes among bulk Ge–Ga–Se glasses, but among like tellurides it did worse than assuming none. Other temperatures are unchecked, and many such glasses soften or crystallise below 600 K.", "at_300_k_w_per_m_k": 0.172, "along_x_y_and_z_at_300_k_w_per_m_k": [0.164, 0.184, 0.168], "by_temperature_w_per_m_k": {"100 K": 0.153, "150 K": 0.164, "200 K": 0.168, "250 K": 0.171, "300 K": 0.172, "400 K": 0.174, "500 K": 0.174, "600 K": 0.175}}, "dielectric_response": {"method": "Perturbation theory in r²SCAN+rVV10 by our DFT code, on one shifted k-point, with the ions' part from the harmonic modes at Γ. One soft mode can dominate that part in a cell.", "known_error": "These weren't checked against measurements, and defect levels in a quenched cell's gap can inflate them. In 99 chalcogenide cells the electronic constant was a median 6% above that of a method in VASP, and the static one 9%.", "electronic_dielectric_constant": 8.79, "static_dielectric_constant": 15.9, "mean_born_charges_e": {"Ge": 2.41, "Sb": 3.11, "Se": -1.72}}, "run_times": ["r²SCAN+rVV10 relaxation, perturbation theory with a field and Allen–Feldman sums in our DFT code (100 atoms): 951 s on 16 vCPUs (AMD EPYC)."]}